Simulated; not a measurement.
{"formula": "Ni2MnGa", "space_group": "Fm-3m", "property": "relaxed structure and ground state", "method": {"name": "r²SCAN", "program": "dft", "in_general": "The crystal is relaxed with density functional theory in a plane-wave PAW code, using r²SCAN, a meta-GGA functional, with spin. DFT starts from a learned potential's guess (PET-MAD or PET-OMat) where that lies near the starting structure, and from the starting structure too where the guess goes far. A few collinear magnetic orders are tried wherever a moment survives, and the relaxation keeps the starting symmetry unless such an order lowers it. All this is at 0 K, for perfectly ordered crystals, without zero-point energy, spin–orbit coupling, a Hubbard U or long-range dispersion forces.", "caveats": ["In our tests r²SCAN made most magnetic metals' net moments too large, a few by over half. A weak moment can be several times too large, and even a large one may not be real."]}, "notes": ["In our tests r²SCAN made most magnetic metals' net moments too large, a few by over half. A weak moment can be several times too large, and even a large one may not be real."], "values": {"volume_Å3_per_atom": 12.0, "density_g_per_cm3": 8.37, "formation_energy_eV_per_atom": -0.379, "cohesive_energy_eV_per_atom": 4.22, "band_gap_eV": 0.0, "magnetic_order": "ferromagnetic", "net_spin_moment_μB_per_formula_unit": 4.74, "largest_atomic_spin_moment_μB": 3.65}, "structure": {"cell": {"a": 5.769}, "sites": [["Ni", "8c", 0.25, 0.25, 0.25], ["Mn", "4a", 0, 0, 0], ["Ga", "4b", 0.5, 0.5, 0.5]], "relaxed_in": "r²SCAN", "starting_structure": "a calculated one from the Materials Project", "before_relaxation": {"space_group": "Fm-3m", "cell": {"a": 5.768}, "sites": [["Ni", "8c", 0.25, 0.25, 0.25], ["Mn", "4a", 0, 0, 0], ["Ga", "4b", 0.5, 0.5, 0.5]]}}, "notes_on_the_results": {"notes": ["Relaxed Ni₂MnGa: space group Fm-3m, 4 atoms in the primitive cell, 12.00 Å³ per atom, 8.37 g/cm³", "Neighbours: Ni has 4 Ga at 2.50 Å, 4 Mn at 2.50 Å and 6 Ni at 2.88 Å. Mn has 8 Ni at 2.50 Å and 6 Ga at 2.88 Å. Ga has 8 Ni at 2.50 Å and 6 Mn at 2.88 Å.", "Formation energy: −0.379 eV per atom, from ferromagnetic fcc Ni (space group Fm-3m), antiferromagnetic δ-Mn (space group Im-3m, lower in r²SCAN than its usual form) and α-Ga (space group Cmce).", "Magnetism: ferromagnetic, with a net moment of 4.74 μB per formula unit (μ₀M = 1.151 T). The moments within atomic spheres, whose radii are about 0.4 of each atom's shortest bond and so grow with it, are Ni 0.56, Mn 3.65, Ga −0.03 μB.", "This is the lowest state found from six collinear starts. On the structure relaxed from parallel spins, rougher runs with fewer k-points give the states these energies in meV per Ni or Mn atom, by the share of Mn–Mn pairs that are opposed: parallel, 0; 1/4 at 4.08 Å and half at 5.77 Å, +22; half at 4.08 Å and all at 5.77 Å, +43; 2/3 at 4.08 Å and 1/3 at 5.77 Å, +49. With each relaxed and with the full k-points, the best other state of short period lies 40 meV per Ni or Mn atom higher. An order that turns over less often, as with two layers up and two down, or unevenly, as with one spin in four, lies closer to parallel spins, at +22 meV per Ni or Mn atom with the full k-points, but isn't counted as the best other state. The list leaves out further states, from +53 up.", "Band gap (r²SCAN): none, so it is a metal. The density of states at the Fermi level, averaged over about 0.1 eV, is 0.81 per eV per atom. Its spin polarisation is 57%, in favour of the minority spin."]}, "run_times": {"this_calculation": ["r²SCAN single point, 9 runs (spin-polarised): from 6 s (4 atoms, 9×9×9 k-mesh, light settings) to 53 s (8 atoms, 864 k-points) on 4 vCPUs, summing to 2.9 min.", "r²SCAN single point, 2 runs (16 atoms, spin-polarised): 20 s (256 k-points, light settings) and 56 s (432 k-points) on 16 vCPUs.", "r²SCAN relaxation (4 atoms, 9×9×9 k-mesh, spin-polarised, 4 steps): 34 s on 4 vCPUs (Intel Xeon).", "r²SCAN relaxation, 3 runs (spin-polarised): from 14 s (4 atoms, 16×16×16 k-mesh, 4 steps) to 91 s (16 atoms, 256 k-points, 5 steps) on 16 vCPUs, summing to 2.5 min.", "r²SCAN single point with band energies (4 atoms, 16×16×16 k-mesh, bands at 145 k-points, spin-polarised): 40 s on 4 vCPUs (Intel Xeon).", "Together these used 77 vCPU-minutes."]}}